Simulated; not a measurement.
{"formula": "K2NaH2IO6·4H2O", "space_group": "P-1", "property": "relaxed structure and formation energy", "method": {"name": "r²SCAN+rVV10", "program": "dft", "known_error": "On layered crystals in our tests, it missed measured formation enthalpies by 0.08 eV per atom and volumes by 1.9% on average. Its competing phases and elements may have used any of our builds. Put on one zero, their energies agreed within 0.13 meV per atom in nine of ten, but about one magnetic run in fifty ended in another state."}, "notes": ["The values with spin–orbit coupling rest on a further run, with no atom moved. All the others leave it out.", "The hull is built from a list of measured and predicted phases of these elements, in the same method. Most of those were relaxed by a learned potential and then loosely by DFT, which in a few left the potential's cell as it was.", "The formation energy leaves out zero-point energy, which matters with so much hydrogen.", "A label such as K1 counts that element's sites, in the structure's order.", "Our list of phases has no other structure of this formula, so none was compared.", "The gap in r²SCAN+rVV10 is typically 20 to 30% too narrow, by our tests."], "values": {"formation_energy_eV_per_atom": -1.189, "energy_above_hull_meV_per_atom": 0, "cohesive_energy_eV_per_atom": 3.53, "band_gap_eV": 3.51, "gap_is_direct": true, "least_direct_gap_eV": 3.51, "density_g_per_cm3": 2.76, "volume_Å3_per_atom": 9.97, "magnetic_order": "none", "formation_energy_with_spin_orbit_eV_per_atom": -1.185, "band_gap_with_spin_orbit_eV": 3.52, "least_direct_gap_with_spin_orbit_eV": 3.52, "dimensions_of_bonding": 3, "is_polar": false, "nearest_neighbours_Å": {"H–O": 0.97, "I–O": 1.83, "Na–O": 2.3, "K–O": 2.65}, "neighbours": {"K1": "10 O at 2.72 to 3.28 Å [1 more O at 3.54 Å]", "K2": "8 O (6 at 2.65 to 2.87 and 2 at 3.31 to 3.32 Å) [1 more O at 3.60 Å]", "Na": "6 O at 2.30 to 2.41 Å [NaO₆ octahedron, angles 68 to 102°]", "H1, H2, H4, H5, H6, H7, H8, H9 and H10": "1 O at 0.99 to 1.00 Å, facing 1 O at 1.61 to 1.74 Å (O–H···O 159 to 176°)", "H3": "1 O at 0.97 Å, facing 1 O at 1.89 Å (O–H···O 164°)", "I": "6 O at 1.83 to 1.98 Å [IO₆ octahedron, angles 84 to 94°]", "O1": "2 H at 0.97 and 1.00 Å (107° apart), 1 Na at 2.30 Å and 3 K (1 at 2.77, 1 at 3.01 and 1 at 3.28 Å)", "O2": "1 H at 1.69 Å (bonded to another atom), 1 I at 1.83 Å and 3 K (1 at 2.65, 1 at 2.85 and 1 at 2.90 Å)", "O3": "2 H at 0.99 and 1.00 Å (103° apart), 1 Na at 2.41 Å and 2 K at 3.31 and 3.32 Å", "O4": "2 H at 1.62 and 1.64 Å (bonded to other atoms), 1 I at 1.84 Å and 1 K at 2.73 Å", "O5 and O6": "2 H at 0.99 to 1.00 Å (104 to 105° apart), 1 Na at 2.33 to 2.36 Å and 2 K at 2.87 to 3.01 Å", "O7 and O8": "1 H at 0.99 to 1.00 Å, 1 I at 1.97 to 1.98 Å, 1 Na at 2.36 to 2.37 Å and 1 K at 2.72 to 2.77 Å", "O9": "1 H at 1.61 Å (bonded to another atom), 1 I at 1.85 Å and 2 K at 2.78 and 3.07 Å", "O10": "3 H (1 at 1.68, 1 at 1.69 and 1 at 1.71 Å) (bonded to other atoms), 1 I at 1.87 Å and 1 K at 3.13 Å"}, "shortest_distances_of_other_pairs_Å": {"K–I": 3.46, "K–Na": 3.59, "K–K": 3.69}, "lowest_mixture_of_other_formulas": [{"formula": "H2O", "space_group": "R-3", "share_of_atoms": 0.4, "formation_energy_eV_per_atom": -1.067, "structure_is_from": "the Materials Project"}, {"formula": "KOH·4H2O", "space_group": "P2_1/c", "share_of_atoms": 0.25, "formation_energy_eV_per_atom": -1.183, "structure_is_from": "the Materials Project"}, {"formula": "K4I2O9", "space_group": "P6_3/mmc", "share_of_atoms": 0.25, "formation_energy_eV_per_atom": -1.154, "structure_is_from": "the Materials Project"}, {"formula": "Na5IO6", "space_group": "C2/m", "share_of_atoms": 0.1, "formation_energy_eV_per_atom": -1.51, "structure_is_from": "the Materials Project"}], "energy_above_that_mixture_meV_per_atom": -27}, "measured": ["Measured at an unlisted temperature: a = 6.720 Å, b = 7.360 Å, c = 10.767 Å, α = 97.61°, β = 108.00° and γ = 93.93° (Kellersohn, Acta Crystallographica C, 1991; COD 2000298). The relaxed volume is 4.0% smaller. In the measured cell, the relaxed fractional coordinates put every atom but H within 0.11 Å of its measured place, and every H within 0.36 Å. A measured place of H is often rough, above all where it was found with X-rays, which hardly see H and put it too near the atom that it is bonded to.", "Measured: volume 10.39 Å³/atom (diffraction)."], "structure": {"cell": {"a": 6.637, "b": 7.274, "c": 10.571, "alpha": 97.63, "beta": 107.85, "gamma": 93.65}, "sites": [["K", "2i", 0.0605, 0.3123, 0.1479], ["K", "2i", 0.122, 0.3521, 0.6257], ["Na", "2i", 0.2743, 0.805, 0.2335], ["H", "2i", 0.0754, 0.097, 0.3815], ["H", "2i", 0.1639, 0.1535, 0.8649], ["H", "2i", 0.1885, 0.3655, 0.9313], ["H", "2i", 0.3149, 0.1148, 0.389], ["H", "2i", 0.3089, 0.0234, 0.572], ["H", "2i", 0.3553, 0.6217, -0.0111], ["H", "2i", 0.3627, 0.6459, 0.4705], ["H", "2i", 0.3464, 0.0181, 0.0405], ["H", "2i", 0.3823, 0.4743, 0.3707], ["H", "2i", 0.4295, 0.5079, 0.1095], ["I", "2i", 0.367, 0.8279, 0.7518], ["O", "2i", 0.0879, 0.2677, 0.867], ["O", "2i", 0.1014, 0.7428, 0.633], ["O", "2i", 0.2026, 0.0271, 0.4006], ["O", "2i", 0.262, 0.9561, 0.8761], ["O", "2i", 0.3011, 0.5828, 0.3759], ["O", "2i", 0.3118, 0.5785, 0.0629], ["O", "2i", 0.344, 0.0635, 0.1334], ["O", "2i", 0.3672, 0.0594, 0.6713], ["O", "2i", 0.3824, 0.6184, 0.8344], ["O", "2i", 0.5082, 0.7292, 0.6349]], "relaxed_in": "r²SCAN+rVV10", "before_relaxation": {"source": "a measured one from the Crystallography Open Database", "space_group": "P-1", "cell": {"a": 6.72, "b": 7.36, "c": 10.767, "alpha": 97.61, "beta": 108, "gamma": 93.93}, "sites": [["K", "2i", 0.0677, 0.3123, 0.1464], ["K", "2i", 0.1225, 0.3455, 0.6224], ["Na", "2i", 0.2792, 0.8134, 0.2336], ["H", "2i", 0.104, 0.101, 0.386], ["H", "2i", 0.143, 0.166, 0.865], ["H", "2i", 0.154, 0.337, 0.902], ["H", "2i", 0.288, 0.103, 0.393], ["H", "2i", 0.309, 0.003, 0.595], ["H", "2i", 0.344, 0.623, 0.002], ["H", "2i", 0.356, 0.64, 0.458], ["H", "2i", 0.358, 0.026, 0.053], ["H", "2i", 0.378, 0.506, 0.376], ["H", "2i", 0.424, 0.531, 0.112], ["I", "2i", 0.3607, 0.8184, 0.7533], ["O", "2i", 0.0871, 0.2579, 0.8624], ["O", "2i", 0.0981, 0.735, 0.636], ["O", "2i", 0.2081, 0.0362, 0.4008], ["O", "2i", 0.2598, 0.9469, 0.875], ["O", "2i", 0.3129, 0.5926, 0.3759], ["O", "2i", 0.3139, 0.5831, 0.0668], ["O", "2i", 0.354, 0.0718, 0.1335], ["O", "2i", 0.3614, 0.047, 0.6743], ["O", "2i", 0.3773, 0.6135, 0.8348], ["O", "2i", 0.4995, 0.7222, 0.6394]]}}, "notes_on_the_results": {"notes": ["DFT reaches this structure both by itself and after a learned potential has taken the relaxation's first steps. No distortion of lower symmetry was looked for, except any that an order of spins or orbitals brings, so the crystal may be unstable against one.", "Through its 6 O, Na shares an edge with 1 I. Through its 6 O, I shares an edge with 1 Na. That count leaves out K.", "The formation energy is relative to bcc K, bcc Na, H₂ molecules, solid I₂ and O₂ molecules.", "The relaxed crystal is itself among the listed phases, one from the Materials Project, and the Materials Project or the COD lists a sample in its space group.", "No moments survive from a start with parallel spins.", "The band gap is direct, at Γ."]}, "run_times": {"relaxation_and_ground_state": ["The learned potential PET-MAD, first guess at the structure, which DFT may not use (48 atoms): 27 s on 4 vCPUs (Intel Xeon).", "r²SCAN+rVV10 single point, 4 runs (48 atoms): from 7 s (12 k-points) to 22 s (90 k-points) on 16 vCPUs (AMD EPYC), summing to 68 s.", "r²SCAN+rVV10 relaxation, 2 runs (48 atoms): 17 s (12 k-points, 9 steps) and 26 s (24 k-points, 8 steps) on 16 vCPUs (AMD EPYC).", "r²SCAN+rVV10 single point with band energies, 2 runs (48 atoms, 24 k-points): 10 s (bands at 7 k-points) and 37 s (bands at 130 k-points) on 16 vCPUs (AMD EPYC).", "r²SCAN+rVV10+SOC single point with band energies (48 atoms, 12 k-points, bands at 12 k-points): 34 s on 16 vCPUs (Intel Xeon).", "Together these used 53 vCPU-minutes."]}}